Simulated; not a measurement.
{"formula": "CaO2", "space_group": "C2/c", "property": "refractive index and optical absorption", "method": {"name": "r²SCAN by independent particles, moved to HSE06's gap, without excitons, local fields, phonons or spin–orbit coupling", "program": "dft", "known_error": "In our tests on 54 crystals with direct gaps over 1.2 eV, it missed the refractive index measured below the gap by 3% on average, while Abbe numbers were about a quarter too high, and absorption near the edge was often only half the measured."}, "notes": ["Local fields, which are strong in a molecule or a molecular ion, would lower the index most along its bonds, and can halve the birefringence.", "Coordinates of k are in the reciprocal axes of the conventional cell.", "The remaining notes are on the crystal's structure and ground state.", "The gap in r²SCAN is typically 20 to 30% too narrow, by our tests."], "values": {"refractive_index_at_long_wavelengths": 1.75, "electronic_permittivity": 3.05, "refractive_index_at_589_nm": 1.76, "refractive_index_at_589_nm_by_polarisation": {"nearly perpendicular to the ab plane": 1.68, "along b": 1.73, "at 3° from a": 1.88}, "birefringence_at_long_wavelengths": 0.189, "birefringence_at_589_nm": 0.199, "abbe_number": 55, "onset_of_direct_absorption_at_1_per_μm_eV": 5.53, "onset_above_band_gap_eV": 0.23, "onset_of_direct_absorption_at_10_per_μm_eV": 5.84, "direct_absorption_at_589_nm_per_μm": 0, "efficiency_of_an_ideal_solar_cell_0.5_μm_thick_by_direct_absorption_percent": 0.0}, "measured": ["Measured on CaO2 (tetragonal, I4/mmm): refractive index 1.895 (at 589 nm)."], "structure": {"cell": {"a": 7.085, "b": 3.557, "c": 6.691, "beta": 118.87}, "sites": [["Ca", "4e", 0, 0.1578, 0.25], ["O", "8f", 0.1662, 0.3433, 0.0197]], "relaxed_in": "r²SCAN", "starting_structure": "a calculated one from the Open Quantum Materials Database"}, "ground_state": {"method": "r²SCAN", "program": "dft", "energy_above_hull_meV_per_atom": 0, "magnetic_order": "none"}, "notes_on_the_results": {"notes": ["Every transition is moved up by 1.61 eV, which makes the least direct gap 5.32 eV, as in HSE06. That is also its band gap, to within 0.02 eV.", "The transition across r²SCAN's least direct gap, at the zone-boundary point k = (0.5, 0.5, −0.5), is weak: its Kane energy 2|p|²/m is 0.03 eV, as a mean over polarisations. No transition at that point up to 3.0 eV higher has a mean Kane energy of 1 eV.", "Some polarisation reaches 1 per μm at 5.51 eV, and at 5.74 eV all of them do, a spread of 0.23 eV. The first polarisation lies at 47° from a and the last along b, 90° apart.", "Up to 12 eV, the mean ε₂, smoothed, has peaks of 0.83 at 5.9 eV, 1.1 at 8.0 eV and 9.2 at 9.8 eV.", "The onsets share the error of HSE06's gap. In our tests on crystals other than halides to which it gave 4 to 6 eV, HSE06 missed 14 measured band gaps by 0.4 eV on average, nearly always too narrow, and 28 edges of absorption by as much, either way."]}, "run_times": {"this_property": ["HSE06 single point with band energies (6 atoms, 81 k-points, bands at 5 k-points): 8 s on 16 vCPUs (AMD EPYC).", "r²SCAN single point with independent-particle optics, 2 runs (6 atoms, 240 k-points): 7 s (1 k-point for the optics, 21 empty bands) and 2.1 min (28 empty bands) on 4 vCPUs (AMD EPYC).", "Together these used 11 vCPU-minutes."]}}